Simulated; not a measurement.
{"series": "Crystals in P4/nmm with 2+2 Pd, 2+2 Sb and 2 X in the primitive cell: Hall coefficients", "what_changes": "the element X, and at times its site or the structure's type", "about": "These values are gathered from the members' own records, and the series may have further members that aren't given here. A pair of members is compared in the methods that have both. The methods disagree on it if two put it in opposite orders, each by more than any stated margin, and it's otherwise too close to tell if one is within that margin. Signs are counted likewise. A percentage is null where the mean size is within the margin. Agreement between methods doesn't show that they're right.", "quantities": [{"quantity": "the mean weak-field Hall coefficient at 295 K, for equal mean free paths, in 1e-10 m³/C", "methods_and_checks": ["Plane-wave PAW DFT, on perfect crystals at zero pressure, some of which may really be disordered, or stable only at another pressure or temperature. The main method is r²SCAN. Every method takes the main one's 0 K lattice. The transport is semiclassical, and the scattering isn't calculated: all states are assumed to have equal paths. The mean is a third of the Hall tensor's trace, and is negative for electrons. Our Hall coefficients missed their lab check, which was fixed beforehand for equal paths. In 15 nonmagnetic compounds at room temperature, two of them silicides and none an aluminide, the main method's differed from the measured ones by a median 59%, with one sign wrong, and 5 of 14 elements' signs were wrong too. For equal times the compounds' differed by 57%, with no sign wrong. With the phonons' own scattering they differed by 39%, with no sign wrong, in the 14 that gave a value. Most of the measurements are of films or were read off figures, and three doubtful ones were left out. Other studies of three of our worst misses, which we looked for only afterwards, differ from those used by up to tenfold and lie nearer to ours, so these figures may overstate our errors up to twofold."], "members": [{"member": "SrPd2Sb2 (P4/nmm)", "note": "In HSE06 the program warned of a possible lower state, with a gap or unpaired spins, though true metals can get that warning too. None was searched for. In r²SCAN its ρλ differs 3.1-fold between directions, so a polycrystal's Hall coefficient can lie far from this mean. In LAK, HSE06 and r²SCAN with spin–orbit coupling the Hall tensor's terms change sharply with energy, which our row of energies may not resolve, so at 295 K it may be 10% off or more.", "r²SCAN": 1.43, "PBEsol": 1.91, "LAK": 1.28, "HSE06": 0.691, "r²SCAN with spin–orbit coupling": 0.98}, {"member": "BaPd2Sb2 (P4/nmm)", "note": "In HSE06 the program warned of a possible lower state, with a gap or unpaired spins, though true metals can get that warning too. None was searched for. In r²SCAN its bands' parts of the mean Hall coefficient for equal paths nearly cancel, so unequal scattering could change even its sign. In r²SCAN its ρλ differs 5.6-fold between directions, so a polycrystal's Hall coefficient can lie far from this mean. In r²SCAN, LAK and r²SCAN with spin–orbit coupling the Hall tensor's terms change sharply with energy, which our row of energies may not resolve, so at 295 K it may be 10% off or more.", "r²SCAN": 0.78, "PBEsol": 1.63, "LAK": 0.85, "HSE06": -0.671, "r²SCAN with spin–orbit coupling": -1.63}, {"member": "LaPd2Sb2 (P4/nmm)", "note": "In HSE06 the program warned of a possible lower state, with a gap or unpaired spins, though true metals can get that warning too. None was searched for.", "r²SCAN": 2.63, "PBEsol": 1.37, "LAK": 2.74, "HSE06": 3.14, "r²SCAN with spin–orbit coupling": 2.48}], "agreement": {"margin": 0.05, "all methods": {"on_each_member's_sign": {"agree": 2, "disagree": 1}, "on_each_pair's_order": {"agree": 1, "disagree": 2}}, "PBEsol against r²SCAN": {"on_each_member's_sign": {"agree": 3, "disagree": 0}, "on_each_pair's_order": {"agree": 1, "disagree": 2}, "mean_difference": 0.0233, "mean_absolute_difference_as_percent_of_the_mean_size": 53.5, "mean_absolute_difference_in_changes_between_members_as_percent_of_their_mean_size": 114.1}, "LAK against r²SCAN": {"on_each_member's_sign": {"agree": 3, "disagree": 0}, "on_each_pair's_order": {"agree": 3, "disagree": 0}, "mean_difference": 0.01, "mean_absolute_difference_as_percent_of_the_mean_size": 6.8, "mean_absolute_difference_in_changes_between_members_as_percent_of_their_mean_size": 14.1}, "HSE06 against r²SCAN": {"on_each_member's_sign": {"agree": 2, "disagree": 1}, "on_each_pair's_order": {"agree": 3, "disagree": 0}, "mean_difference": -0.56, "mean_absolute_difference_as_percent_of_the_mean_size": 55.8, "mean_absolute_difference_in_changes_between_members_as_percent_of_their_mean_size": 106.0}, "r²SCAN with spin–orbit coupling against r²SCAN": {"on_each_member's_sign": {"agree": 2, "disagree": 1}, "on_each_pair's_order": {"agree": 3, "disagree": 0}, "mean_difference": -1.0, "mean_absolute_difference_as_percent_of_the_mean_size": 62.2, "mean_absolute_difference_in_changes_between_members_as_percent_of_their_mean_size": 122.2}}}, {"quantity": "the mean weak-field Hall coefficient at 295 K, for equal relaxation times, in 1e-10 m³/C", "methods_and_checks": ["Plane-wave PAW DFT, on perfect crystals at zero pressure, some of which may really be disordered, or stable only at another pressure or temperature. The main method is r²SCAN. Every method takes the main one's 0 K lattice. The transport is semiclassical, and the scattering isn't calculated: all states are assumed to have equal times. The mean is a third of the Hall tensor's trace, and is negative for electrons. Our Hall coefficients missed their lab check, which was fixed beforehand for equal paths. In 15 nonmagnetic compounds at room temperature, two of them silicides and none an aluminide, the main method's differed from the measured ones by a median 59%, with one sign wrong, and 5 of 14 elements' signs were wrong too. For equal times the compounds' differed by 57%, with no sign wrong. With the phonons' own scattering they differed by 39%, with no sign wrong, in the 14 that gave a value. Most of the measurements are of films or were read off figures, and three doubtful ones were left out. Other studies of three of our worst misses, which we looked for only afterwards, differ from those used by up to tenfold and lie nearer to ours, so these figures may overstate our errors up to twofold."], "members": [{"member": "SrPd2Sb2 (P4/nmm)", "note": "In HSE06 the program warned of a possible lower state, with a gap or unpaired spins, though true metals can get that warning too. None was searched for. In r²SCAN its ρλ differs 3.1-fold between directions, so a polycrystal's Hall coefficient can lie far from this mean. In LAK, HSE06 and r²SCAN with spin–orbit coupling the Hall tensor's terms change sharply with energy, which our row of energies may not resolve, so at 295 K it may be 10% off or more.", "r²SCAN": 1.99, "PBEsol": 2.91, "LAK": 1.12, "HSE06": 0.12, "r²SCAN with spin–orbit coupling": 2.4}, {"member": "BaPd2Sb2 (P4/nmm)", "note": "In HSE06 the program warned of a possible lower state, with a gap or unpaired spins, though true metals can get that warning too. None was searched for. In r²SCAN its bands' parts of the mean Hall coefficient for equal paths nearly cancel, so unequal scattering could change even its sign. In r²SCAN its ρλ differs 5.6-fold between directions, so a polycrystal's Hall coefficient can lie far from this mean. In r²SCAN, LAK and r²SCAN with spin–orbit coupling the Hall tensor's terms change sharply with energy, which our row of energies may not resolve, so at 295 K it may be 10% off or more.", "r²SCAN": 0.008, "PBEsol": 1.66, "LAK": -0.666, "HSE06": -1.63, "r²SCAN with spin–orbit coupling": -0.686}, {"member": "LaPd2Sb2 (P4/nmm)", "note": "In HSE06 the program warned of a possible lower state, with a gap or unpaired spins, though true metals can get that warning too. None was searched for.", "r²SCAN": 3.78, "PBEsol": 3.08, "LAK": 3.41, "HSE06": 3.63, "r²SCAN with spin–orbit coupling": 3.78}], "agreement": {"margin": 0.05, "all methods": {"on_each_member's_sign": {"agree": 2, "disagree": 1}, "on_each_pair's_order": {"agree": 3, "disagree": 0}}, "PBEsol against r²SCAN": {"on_each_member's_sign": {"agree": 2, "disagree": 0, "too_close_to_tell": 1}, "on_each_pair's_order": {"agree": 3, "disagree": 0}, "mean_difference": 0.624, "mean_absolute_difference_as_percent_of_the_mean_size": 56.6, "mean_absolute_difference_in_changes_between_members_as_percent_of_their_mean_size": 62.4}, "LAK against r²SCAN": {"on_each_member's_sign": {"agree": 2, "disagree": 0, "too_close_to_tell": 1}, "on_each_pair's_order": {"agree": 3, "disagree": 0}, "mean_difference": -0.638, "mean_absolute_difference_as_percent_of_the_mean_size": 33.1, "mean_absolute_difference_in_changes_between_members_as_percent_of_their_mean_size": 13.3}, "HSE06 against r²SCAN": {"on_each_member's_sign": {"agree": 2, "disagree": 0, "too_close_to_tell": 1}, "on_each_pair's_order": {"agree": 3, "disagree": 0}, "mean_difference": -1.22, "mean_absolute_difference_as_percent_of_the_mean_size": 63.3, "mean_absolute_difference_in_changes_between_members_as_percent_of_their_mean_size": 45.6}, "r²SCAN with spin–orbit coupling against r²SCAN": {"on_each_member's_sign": {"agree": 2, "disagree": 0, "too_close_to_tell": 1}, "on_each_pair's_order": {"agree": 3, "disagree": 0}, "mean_difference": -0.0947, "mean_absolute_difference_as_percent_of_the_mean_size": 19.1, "mean_absolute_difference_in_changes_between_members_as_percent_of_their_mean_size": 29.3}}}, {"quantity": "the transverse magnetoresistance at 295 K, in 10 T and for a path of 10 nm, in %", "methods_and_checks": ["Plane-wave PAW DFT, on perfect crystals at zero pressure, some of which may really be disordered, or stable only at another pressure or temperature. The main method is r²SCAN. Every method takes the main one's 0 K lattice. The transport is semiclassical, and the scattering isn't calculated: all states are assumed to have equal paths. It's a mean over three axes at right angles, and has no lab check."], "members": [{"member": "SrPd2Sb2 (P4/nmm)", "note": "In HSE06 the program warned of a possible lower state, with a gap or unpaired spins, though true metals can get that warning too. None was searched for.", "r²SCAN": 3.2, "PBEsol": 3.2, "LAK": 3.4, "HSE06": 3.2, "r²SCAN with spin–orbit coupling": 2.9}, {"member": "BaPd2Sb2 (P4/nmm)", "note": "In HSE06 the program warned of a possible lower state, with a gap or unpaired spins, though true metals can get that warning too. None was searched for.", "r²SCAN": 4.0, "PBEsol": 4.2, "LAK": 4.0, "HSE06": 3.8, "r²SCAN with spin–orbit coupling": 3.4}, {"member": "LaPd2Sb2 (P4/nmm)", "note": "In HSE06 the program warned of a possible lower state, with a gap or unpaired spins, though true metals can get that warning too. None was searched for.", "r²SCAN": 4.4, "PBEsol": 4.0, "LAK": 4.4, "HSE06": 4.3, "r²SCAN with spin–orbit coupling": 4.1}], "agreement": {"margin": 0.01, "all methods": {"on_each_member's_sign": {"agree": 3, "disagree": 0}, "on_each_pair's_order": {"agree": 2, "disagree": 1}}, "PBEsol against r²SCAN": {"on_each_member's_sign": {"agree": 3, "disagree": 0}, "on_each_pair's_order": {"agree": 2, "disagree": 1}, "mean_difference": -0.0667, "mean_absolute_difference_as_percent_of_the_mean_size": 5.2, "mean_absolute_difference_in_changes_between_members_as_percent_of_their_mean_size": 50.0}, "LAK against r²SCAN": {"on_each_member's_sign": {"agree": 3, "disagree": 0}, "on_each_pair's_order": {"agree": 3, "disagree": 0}, "mean_difference": 0.0667, "mean_absolute_difference_as_percent_of_the_mean_size": 1.7, "mean_absolute_difference_in_changes_between_members_as_percent_of_their_mean_size": 16.7}, "HSE06 against r²SCAN": {"on_each_member's_sign": {"agree": 3, "disagree": 0}, "on_each_pair's_order": {"agree": 3, "disagree": 0}, "mean_difference": -0.1, "mean_absolute_difference_as_percent_of_the_mean_size": 2.6, "mean_absolute_difference_in_changes_between_members_as_percent_of_their_mean_size": 16.7}, "r²SCAN with spin–orbit coupling against r²SCAN": {"on_each_member's_sign": {"agree": 3, "disagree": 0}, "on_each_pair's_order": {"agree": 3, "disagree": 0}, "mean_difference": -0.4, "mean_absolute_difference_as_percent_of_the_mean_size": 10.3, "mean_absolute_difference_in_changes_between_members_as_percent_of_their_mean_size": 25.0}}}]}